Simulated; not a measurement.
{"formula": "ScHf5Si4", "space_group": "P4/m", "property": "magnetic ground state among collinear orders", "method": {"name": "r²SCAN", "program": "dft", "known_error": "On metals with no moment on V to Ni or in an f shell in our tests, it told rightly whether a magnet has a net moment or is an antiferromagnet in 4 of 7, gave moments to 7 of 18 that have no magnetic order, and made weak magnets' moments several times too large. Its competing phases and elements may have used any of our builds. Put on one zero, their energies agreed within 0.13 meV per atom in nine of ten, but about one magnetic run in fifty ended in another state."}, "notes": ["The moments are spins alone, and a site's is that within a sphere whose radius is about 0.4 of its atom's shortest bond.", "A label such as Hf2 counts that element's sites, in the structure's order.", "The values with spin–orbit coupling rest on a further run, with no atom moved and the spins started along c. All the others leave it out.", "The polarisation is averaged over about 0.1 eV."], "caution": "Some of these results are doubtful; see the notes after them.", "structure": {"cell": {"a": 7.01, "c": 3.679}, "sites": [["Sc", "1a", 0, 0, 0], ["Hf", "1c", 0.5, 0.5, 0], ["Hf", "4k", 0.1753, 0.3313, 0.5], ["Si", "4j", 0.1237, 0.624, 0]], "relaxed_in": "r²SCAN", "starting_structure": "a calculated one from the Materials Project"}, "values": {"magnetic_order": "ferromagnetic", "kind_of_order_is_decided_in_this_method": true, "net_moment_μB_per_formula_unit": 0.78, "magnetisation_T": 0.05, "site_moments_μB": {"Sc": 0.16, "Hf2": 0.05}, "spin_polarisation_at_fermi_level_percent": 0, "with_spin_orbit": {"net_spin_moment_μB_per_formula_unit": 0.28}, "without_it_on_the_same_k_points": {"net_spin_moment_μB_per_formula_unit": 0.73}, "list_of_orders": [{"order": "parallel spins", "energy_meV_per_magnetic_atom": 0}, {"order": "no moments", "energy_meV_per_magnetic_atom": 5.5}]}, "ground_state": {"method": "r²SCAN", "program": "dft", "energy_above_hull_meV_per_atom": 26}, "notes_on_the_results": {"notes": ["By their coarse meshes of k-points, the list's energies can be several meV off.", "DFT often gives a metal weak moments that the real one lacks, so this one's may not be real.", "This is the lowest state found from seven collinear starts. The list's distances and energies, per Sc, are from rougher runs with fewer k-points, on the structure relaxed from parallel spins. With the full k-points, and relaxed only where that promised a gain, the best other state lies 8.5 meV per Sc higher. Most of the moment lies outside the spheres of the atoms that count as magnetic, so these energies aren't couplings between those atoms' spins."]}}